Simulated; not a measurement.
{"material": "Hf₂Ni on β-Ga₂O₃(100)", "family": "contacts to zinc oxide and gallium oxide", "design": {"semiconductor": "beta-Ga2O3", "face": "(100)", "contact": "Hf2Ni"}, "name": "Hf₂Ni on β-Ga₂O₃(100)", "semiconductor": "beta-Ga2O3", "semiconductor_face": "(100)", "contact": "Hf2Ni", "contact_structure": "relaxed from COD 1524523", "contact_space_group": "I4/mcm", "spin": "none, so any magnetic order is left out", "terminating_element": null, "segregated_element": null, "method": "Periodic cells of alternating semiconductor and contact, each with two interfaces and its own orientation of the contact, which takes the strain. The learned potential PET-MAD chose each cell's endings and arrangement. The DFT code then relaxed all but the semiconductor's middle in r²SCAN (PAW, 480 eV). A barrier joins r²SCAN's Fermi level to the bulk's HSE06 band edges through the electrostatic potential in that middle. It and the interface energy are means of the cell's two interfaces. The interface energy is against the bulk semiconductor and the strained contact, whose strain energy is the learned potential's, at the chemical potentials given, which are in the middle of any range that is left free, and against the pure element for any added atoms. That with no reservoir has each cell at the potentials that favour it least, of those that the two crystals allow. A relaxation has settled once its forces are under 0.12 eV/Å and the next step promises under 0.03 eV, or once they are under 0.35 eV/Å and two steps have gained under 0.03 eV.", "check_against_measurements": {"summary": "This method failed its comparison with measurements on such contacts. Against published electron barriers of 28 contacts on ZnO and β-Ga₂O₃, it was 0.57 eV off (root mean square), and 0.28 eV too low on average. The difference between two contacts was 0.75 eV off, which is worse than the 0.25 eV of predicting none, as it makes barriers vary with the metal far more than measured ones do. Compounds and interface energies are unchecked. That comparison came before the search was made to favour stoichiometric faces, and a rerun of most of its cases was still worse than predicting none. The calculated gaps of ZnO and β-Ga₂O₃ are only 2.50 and 4.19 eV, against a measured 3.35 (as quoted in Allen's thesis, University of Canterbury, 2008) and 4.88 (as quoted by Mock et al., Physical Review B 96, 245205, 2017), so hole barriers are probably too low. So these values are this method's, and aren't known to be a real contact's.", "properties": {}}, "notes": ["every interface is clean and at 0 K; the search lets the outer 3 to 4 Å of each crystal mix, which for a reactive metal can take up most or all of the contact, as that may be only 11 Å thick", "the search is short and can miss the lowest arrangement, and the barriers have no image lowering or band bending", "the k-mesh is shifted to leave out the zone's centre, so states at a band's very edge aren't sampled; a negative barrier means that the Fermi level lies in the band, and its size is rough", "in choosing the cells, any more or less O than a stoichiometric face has was priced at whichever end of the semiconductor's range of chemical potentials favours it least"], "caution": "Some of these results are doubtful; see the notes after them.", "electron_barrier_eV": 0.02, "hole_barrier_eV": 4.17, "hse06_band_gap_eV": 4.19, "interface_energy_J_per_m2": -3.64, "interface_energy_with_no_reservoir_J_per_m2": -2.07, "values_are": "means over the cells", "cells_without_a_result": 0, "barrier_standard_error_eV": 0.19, "barrier_standard_error_is": "from the 0.27 eV by which such a contact's cells usually scatter", "chemical_potentials_against_the_elements_eV": {"Ga": -2.61, "O": -1.74, "Hf": -0.24, "Ni": -0.48}, "cells": [{"contact_face": "(101)", "contact_strains_percent": [-4.7, -6.1], "area_angstrom2": 70.6, "formula": "Ga69Hf37Ni16O112", "electron_barrier_eV": -0.01, "hole_barrier_eV": 4.2, "interface_energy_J_per_m2": -3.9, "k_mesh": [4, 2, 1], "largest_force_eV_per_angstrom": 0.118, "relaxation_settled": true, "thickest_mixed_layer_angstrom": 2.7, "contact_atoms": 53, "contact_atoms_over_3.6_angstrom_from_the_semiconductors": 18, "structure_from_the_learned_potential": {"lattice_angstrom": [[-6.077, 0.0, 0.0], [-3.038, -11.616, 0.0], [-1.052, -3.598, 40.579]], "species": ["Hf", "Hf", "Hf", "Ni", "Ni", "Ni", "Hf", "Hf", "Hf", "Ni", "Hf", "Ni", "Ga", "Ga", "Ni", "Ga", "Ga", "Hf", "Hf", "Hf", "O", "Hf", "O", "Hf", "Hf", "O", "O", "Hf", "O", "O", "O", "O", "O", "O", "O", "O", "O", "O", "Ga", "O", "O", "Ga", "Ga", "Ga", "Ga", "Ga", "Ga", "Ga", "O", "O", "O", "O", "O", "O", "O", "O", "Ga", "Ga", "Ga", "Ga", "Ga", "Ga", "Ga", "Ga", "O", "O", "O", "O", "O", "O", "O", "O", "O", "O", "O", "O", "O", "O", "O", "O", "Ga", "Ga", "Ga", "Ga", "Ga", "Ga", "Ga", "Ga", "O", "O", "O", "O", "O", "O", "O", "O", "Ga", "Ga", "Ga", "Ga", "Ga", "Ga", "Ga", "Ga", "O", "O", "O", "O", "O", "O", "O", "O", "O", "O", "O", "O", "O", "O", "O", "O", "Ga", "Ga", "Ga", "Ga", "Ga", "Ga", "Ga", "Ga", "O", "O", "O", "O", "O", "O", "O", "O", "Ga", "Ga", "Ga", "Ga", "Ga", "Ga", "Ga", "Ga", "O", "O", "O", "O", "O", "O", "O", "O", "O", "O", "O", "O", "O", "O", "O", "O", "Ga", "Ga", "Ga", "Ga", "Ga", "Ga", "Ga", "Ga", "O", "O", "O", "O", "O", "O", "O", "O", "Ga", "Ga", "Ga", "Ga", "Ga", "Ga", "O", "Ga", "O", "O", "O", "Ga", "O", "O", "O", "O", "O", "O", "O", "Hf", "Hf", "O", "Hf", "Ga", "O", "O", "Hf", "Hf", "Ni", "O", "O", "Hf", "Hf", "Ni", "Hf", "Hf", "Hf", "Hf", "Ni", "Ni", "Hf", "Hf", "Hf", "Ni", "Ni", "Ni", "Hf", "Hf", "Hf", "Hf", "Hf", "Hf", "Ni", "Ni", "Ni", "Hf", "Hf", "Hf"], "cartesian_positions_angstrom": [[-1.363, -0.458, -18.372], [-4.548, -4.316, -18.258], [-7.408, -8.18, -18.095], [-8.402, -10.563, -18.114], [-2.265, -2.806, -18.037], [-5.272, -6.7, -17.828], [-1.583, -5.17, -17.605], [-4.3, -1.251, -17.57], [-4.41, -9.114, -17.481], [-6.275, -10.592, -16.718], [-6.272, -2.814, -15.935], [-2.138, -1.241, -15.94], [-3.35, -3.447, -15.897], [-3.181, -11.553, -15.888], [-6.242, -7.913, -15.778], [-8.154, -9.38, -15.71], [-5.848, -5.58, -15.663], [-3.428, -6.799, -15.544], [-4.908, -9.446, -14.182], [-3.902, -1.006, -14.133], [-3.238, -8.274, -13.792], [-1.69, -4.152, -13.707], [-3.02, -5.736, -13.506], [-4.689, -4.482, -13.377], [-7.462, -7.355, -13.298], [-6.091, -2.844, -13.372], [-5.545, -11.335, -13.333], [-0.913, -0.948, -13.2], [-5.318, -0.069, -13.069], [-6.412, -5.593, -12.991], [-3.172, -2.769, -12.943], [-6.111, -8.693, -12.758], [-4.635, -4.27, -11.192], [-7.789, -7.297, -11.171], [-1.56, -4.066, -11.172], [-1.39, -1.476, -11.149], [-4.425, -10.032, -11.016], [-4.545, -7.48, -10.928], [-3.07, -2.814, -10.894], [-4.582, -1.638, -10.896], [-7.602, -9.906, -10.865], [-5.972, -8.849, -10.825], [-6.058, -2.895, -10.726], [-3.04, -8.705, -10.67], [-1.582, -5.708, -10.152], [-4.604, -5.872, -10.06], [-7.585, -11.57, -10.058], [-4.504, -11.554, -9.98], [-6.154, -5.71, -9.111], [-3.066, -5.684, -9.082], [-6.049, -11.602, -9.043], [-9.077, -11.61, -8.983], [-3.012, -2.9, -8.979], [-6.062, -8.706, -8.906], [-6.09, -2.935, -8.884], [-3.031, -8.69, -8.808], [-4.525, -2.868, -7.874], [-1.541, -2.873, -7.835], [-7.56, -8.685, -7.82], [-4.573, -8.675, -7.805], [-6.098, -5.831, -7.07], [-3.047, -5.85, -7.068], [-3.028, -0.05, -7.036], [-6.058, -0.065, -7.026], [-4.581, -7.02, -7.058], [-7.596, -7.044, -7.03], [-4.532, -1.271, -7.014], [-1.516, -1.261, -7.01], [-4.559, -4.453, -6.933], [-1.535, -4.461, -6.914], [-4.557, -10.282, -6.899], [-7.574, -10.285, -6.897], [-3.031, -11.466, -5.076], [-6.071, -11.465, -5.069], [-6.078, -5.65, -5.084], [-3.047, -5.657, -5.086], [-3.038, -8.846, -4.931], [-6.076, -8.846, -4.931], [-6.076, -3.038, -4.931], [-3.038, -3.038, -4.931], [-7.596, -10.055, -4.864], [-4.557, -10.055, -4.864], [-4.557, -4.247, -4.864], [-1.519, -4.247, -4.864], [-6.076, -1.428, -4.054], [-3.038, -1.428, -4.054], [-6.076, -7.236, -4.054], [-3.038, -7.236, -4.054], [-4.557, -1.385, -3.02], [-1.519, -1.385, -3.02], [-4.557, -7.193, -3.02], [-7.596, -7.193, -3.02], [-7.596, -10.19, -2.931], [-4.557, -10.19, -2.931], [-4.557, -4.382, -2.931], [-1.519, -4.382, -2.931], [-6.076, -10.147, -1.897], [-3.038, -10.147, -1.897], [-3.038, -4.339, -1.897], [-6.076, -4.339, -1.897], [-4.557, -1.52, -1.087], [-1.519, -1.52, -1.087], [-4.557, -7.328, -1.087], [-7.596, -7.328, -1.087], [-3.038, -2.729, -1.02], [-6.076, -2.729, -1.02], [-3.038, -8.537, -1.02], [-6.076, -8.537, -1.02], [-3.038, -0.118, -0.913], [-6.076, -0.118, -0.913], [-3.038, -5.926, -0.913], [-6.076, -5.926, -0.913], [-4.557, -1.303, 0.913], [-1.519, -1.303, 0.913], [-4.557, -7.111, 0.913], [-7.596, -7.111, 0.913], [-7.596, -10.308, 1.02], [-4.557, -10.308, 1.02], [-4.557, -4.5, 1.02], [-1.519, -4.5, 1.02], [-6.076, -11.517, 1.087], [-3.038, -11.517, 1.087], [-3.038, -5.709, 1.087], [-6.076, -5.709, 1.087], [-4.557, -2.89, 1.897], [-1.519, -2.89, 1.897], [-4.557, -8.698, 1.897], [-7.596, -8.698, 1.897], [-3.038, -2.847, 2.931], [-6.076, -2.847, 2.931], [-3.038, -8.655, 2.931], [-6.076, -8.655, 2.931], [-3.038, -0.036, 3.02], [-6.076, -0.036, 3.02], [-3.038, -5.844, 3.02], [-6.076, -5.844, 3.02], [-4.557, -11.61, 4.054], [-7.596, -11.61, 4.054], [-1.519, -5.802, 4.054], [-4.557, -5.802, 4.054], [-3.038, -2.982, 4.864], [-6.076, -2.982, 4.864], [-3.038, -8.79, 4.864], [-6.076, -8.79, 4.864], [-1.519, -4.192, 4.931], [-4.557, -4.192, 4.931], [-7.596, -10.0, 4.931], [-4.557, -10.0, 4.931], [-1.524, -1.577, 5.075], [-4.562, -1.57, 5.079], [-7.588, -7.384, 5.083], [-4.554, -7.384, 5.075], [-6.077, -2.752, 6.902], [-3.05, -2.757, 6.902], [-3.043, -8.577, 6.918], [-6.056, -8.578, 6.93], [-3.035, -5.972, 7.003], [-6.057, -5.973, 7.013], [-3.042, -0.164, 7.011], [-6.105, -0.186, 7.05], [-7.586, -7.18, 7.04], [-4.566, -1.351, 7.047], [-1.545, -1.372, 7.045], [-4.547, -7.19, 7.049], [-6.044, -4.348, 7.809], [-3.037, -4.355, 7.813], [-3.072, -10.165, 7.857], [-6.026, -10.17, 7.878], [-7.593, -10.234, 8.845], [-1.498, -4.27, 8.849], [-4.545, -4.274, 8.914], [-4.54, -10.201, 8.994], [-7.591, -7.247, 8.996], [-4.53, -7.247, 9.041], [-4.587, -1.514, 9.064], [-1.603, -1.471, 9.067], [-6.079, -7.314, 10.004], [-6.133, -1.335, 10.02], [-3.005, -7.253, 10.063], [-3.097, -1.524, 10.118], [-7.628, -10.141, 10.698], [-1.514, -4.378, 10.695], [-6.115, -8.974, 10.818], [-4.475, -4.431, 10.784], [-2.964, -5.612, 10.937], [-2.947, -8.864, 10.96], [-6.049, -5.622, 10.959], [-4.47, -10.041, 10.996], [-9.083, -11.436, 11.073], [-6.235, -2.916, 11.118], [-3.011, -3.095, 11.172], [-3.23, -0.029, 11.279], [-7.348, -7.204, 12.598], [-4.388, -7.361, 12.757], [-4.764, -4.321, 12.787], [-5.861, -6.124, 13.229], [-6.103, -2.713, 13.234], [-1.212, -4.41, 13.395], [-2.867, -0.037, 13.324], [-5.064, -9.125, 13.492], [-1.791, -1.77, 13.548], [-4.368, -1.708, 13.464], [-3.109, -3.495, 13.678], [-2.657, -7.455, 13.905], [-3.103, -10.144, 14.292], [-7.397, -10.973, 14.477], [-3.143, -5.529, 14.544], [-4.698, -1.114, 15.621], [-1.33, -4.874, 15.717], [-6.472, -7.224, 15.898], [-4.361, -8.839, 16.099], [-7.369, -9.661, 16.149], [-1.646, -1.773, 16.026], [-4.37, -5.694, 16.276], [-3.607, -3.278, 16.254], [-3.584, -11.196, 16.453], [-5.477, -11.098, 18.129], [-5.659, -3.191, 17.884], [-2.366, -7.203, 17.904], [-3.33, -9.503, 18.429], [-3.436, -1.778, 18.226], [-6.372, -5.612, 18.17], [-5.436, -0.218, 18.619], [-2.49, -4.149, 18.489], [-5.505, -8.024, 18.646], [-7.472, -9.498, 20.3], [-1.438, -1.76, 20.197], [-4.442, -5.621, 20.146], [-3.512, -7.98, 20.496], [-3.48, -0.24, 20.59], [-6.512, -4.115, 20.362], [-4.434, -10.345, 20.872], [-4.479, -2.548, 20.712], [-7.493, -6.452, 20.68]]}, "structure_relaxed_in_r2scan": {"lattice_angstrom": [[-6.077, 0.0, 0.0], [-3.038, -11.616, 0.0], [-1.178, -3.597, 40.569]], "species": ["Hf", "Hf", "Hf", "Ni", "Ni", "Ni", "Hf", "Hf", "Hf", "Ni", "Hf", "Ni", "Ga", "Ga", "Ni", "Ga", "Ga", "Hf", "Hf", "Hf", "O", "Hf", "O", "Hf", "Hf", "O", "O", "Hf", "O", "O", "O", "O", "O", "O", "O", "O", "O", "O", "Ga", "O", "O", "Ga", "Ga", "Ga", "Ga", "Ga", "Ga", "Ga", "O", "O", "O", "O", "O", "O", "O", "O", "Ga", "Ga", "Ga", "Ga", "Ga", "Ga", "Ga", "Ga", "O", "O", "O", "O", "O", "O", "O", "O", "O", "O", "O", "O", "O", "O", "O", "O", "Ga", "Ga", "Ga", "Ga", "Ga", "Ga", "Ga", "Ga", "O", "O", "O", "O", "O", "O", "O", "O", "Ga", "Ga", "Ga", "Ga", "Ga", "Ga", "Ga", "Ga", "O", "O", "O", "O", "O", "O", "O", "O", "O", "O", "O", "O", "O", "O", "O", "O", "Ga", "Ga", "Ga", "Ga", "Ga", "Ga", "Ga", "Ga", "O", "O", "O", "O", "O", "O", "O", "O", "Ga", "Ga", "Ga", "Ga", "Ga", "Ga", "Ga", "Ga", "O", "O", "O", "O", "O", "O", "O", "O", "O", "O", "O", "O", "O", "O", "O", "O", "Ga", "Ga", "Ga", "Ga", "Ga", "Ga", "Ga", "Ga", "O", "O", "O", "O", "O", "O", "O", "O", "Ga", "Ga", "Ga", "Ga", "Ga", "Ga", "O", "Ga", "O", "O", "O", "Ga", "O", "O", "O", "O", "O", "O", "O", "Hf", "Hf", "O", "Hf", "Ga", "O", "O", "Hf", "Hf", "Ni", "O", "O", "Hf", "Hf", "Ni", "Hf", "Hf", "Hf", "Hf", "Ni", "Ni", "Hf", "Hf", "Hf", "Ni", "Ni", "Ni", "Hf", "Hf", "Hf", "Hf", "Hf", "Hf", "Ni", "Ni", "Ni", "Hf", "Hf", "Hf"], "cartesian_positions_angstrom": [[-1.136, -0.55, -18.375], [-4.534, -4.378, -18.309], [-7.299, -8.193, -18.188], [-8.232, -10.594, -18.075], [-2.166, -2.915, -18.15], [-5.123, -6.796, -17.841], [-1.565, -5.267, -17.632], [-4.056, -1.256, -17.628], [-4.343, -9.232, -17.436], [-6.19, -10.651, -16.581], [-6.154, -2.857, -16.167], [-1.969, -1.343, -15.891], [-3.32, -3.459, -15.955], [-2.938, -11.64, -15.878], [-6.189, -7.843, -15.755], [-8.078, -9.354, -15.745], [-5.829, -5.5, -15.688], [-3.476, -6.79, -15.487], [-4.834, -9.398, -14.16], [-3.744, -0.962, -14.166], [-3.183, -8.224, -13.752], [-1.637, -4.072, -13.721], [-3.004, -5.657, -13.544], [-4.675, -4.386, -13.406], [-7.376, -7.3, -13.336], [-6.184, -2.906, -12.774], [-5.336, -11.319, -13.359], [-0.731, -0.967, -13.211], [-5.103, -0.18, -12.924], [-6.409, -5.542, -12.998], [-3.199, -2.782, -12.907], [-6.078, -8.672, -12.731], [-4.59, -4.283, -11.12], [-7.727, -7.313, -11.119], [-1.629, -4.119, -11.03], [-1.455, -1.438, -11.09], [-4.423, -9.993, -10.937], [-4.529, -7.46, -10.856], [-3.074, -2.816, -10.88], [-4.579, -1.665, -10.73], [-7.594, -9.893, -10.789], [-5.976, -8.808, -10.824], [-6.093, -2.913, -10.799], [-3.024, -8.682, -10.646], [-1.586, -5.732, -10.095], [-4.596, -5.832, -10.04], [-7.594, -11.573, -10.032], [-4.526, -11.554, -9.974], [-6.144, -5.755, -9.039], [-3.07, -5.739, -8.998], [-6.059, -11.562, -8.981], [-9.096, -11.577, -8.942], [-3.025, -2.912, -8.917], [-6.059, -8.687, -8.864], [-6.108, -2.953, -8.891], [-3.017, -8.674, -8.766], [-4.554, -2.867, -7.896], [-1.538, -2.883, -7.843], [-7.55, -8.68, -7.799], [-4.564, -8.668, -7.799], [-6.092, -5.842, -7.061], [-3.046, -5.86, -7.053], [-3.035, -0.069, -7.038], [-6.066, -0.072, -7.025], [-4.578, -7.042, -6.965], [-7.591, -7.058, -6.947], [-4.549, -1.286, -6.97], [-1.516, -1.278, -6.964], [-4.573, -4.452, -6.892], [-1.53, -4.466, -6.867], [-4.56, -10.278, -6.858], [-7.577, -10.283, -6.853], [-3.03, -11.458, -5.034], [-6.07, -11.459, -5.033], [-6.074, -5.64, -5.034], [-3.043, -5.645, -5.04], [-3.038, -8.846, -4.931], [-6.076, -8.846, -4.931], [-6.076, -3.038, -4.931], [-3.038, -3.038, -4.931], [-7.596, -10.055, -4.864], [-4.557, -10.055, -4.864], [-4.557, -4.247, -4.864], [-1.519, -4.247, -4.864], [-6.076, -1.428, -4.054], [-3.038, -1.428, -4.054], [-6.076, -7.236, -4.054], [-3.038, -7.236, -4.054], [-4.557, -1.385, -3.02], [-1.519, -1.385, -3.02], [-4.557, -7.193, -3.02], [-7.596, -7.193, -3.02], [-7.596, -10.19, -2.931], [-4.557, -10.19, -2.931], [-4.557, -4.382, -2.931], [-1.519, -4.382, -2.931], [-6.076, -10.147, -1.897], [-3.038, -10.147, -1.897], [-3.038, -4.339, -1.897], [-6.076, -4.339, -1.897], [-4.557, -1.52, -1.087], [-1.519, -1.52, -1.087], [-4.557, -7.328, -1.087], [-7.596, -7.328, -1.087], [-3.038, -2.729, -1.02], [-6.076, -2.729, -1.02], [-3.038, -8.537, -1.02], [-6.076, -8.537, -1.02], [-3.038, -0.118, -0.913], [-6.076, -0.118, -0.913], [-3.038, -5.926, -0.913], [-6.076, -5.926, -0.913], [-4.557, -1.303, 0.913], [-1.519, -1.303, 0.913], [-4.557, -7.111, 0.913], [-7.596, -7.111, 0.913], [-7.596, -10.308, 1.02], [-4.557, -10.308, 1.02], [-4.557, -4.5, 1.02], [-1.519, -4.5, 1.02], [-6.076, -11.517, 1.087], [-3.038, -11.517, 1.087], [-3.038, -5.709, 1.087], [-6.076, -5.709, 1.087], [-4.557, -2.89, 1.897], [-1.519, -2.89, 1.897], [-4.557, -8.698, 1.897], [-7.596, -8.698, 1.897], [-3.038, -2.847, 2.931], [-6.076, -2.847, 2.931], [-3.038, -8.655, 2.931], [-6.076, -8.655, 2.931], [-3.038, -0.036, 3.02], [-6.076, -0.036, 3.02], [-3.038, -5.844, 3.02], [-6.076, -5.844, 3.02], [-4.557, -11.61, 4.054], [-7.596, -11.61, 4.054], [-1.519, -5.802, 4.054], [-4.557, -5.802, 4.054], [-3.038, -2.982, 4.864], [-6.076, -2.982, 4.864], [-3.038, -8.79, 4.864], [-6.076, -8.79, 4.864], [-1.519, -4.192, 4.931], [-4.557, -4.192, 4.931], [-7.596, -10.0, 4.931], [-4.557, -10.0, 4.931], [-1.522, -1.584, 5.033], [-4.561, -1.578, 5.036], [-7.592, -7.392, 5.045], [-4.55, -7.394, 5.037], [-6.077, -2.749, 6.86], [-3.048, -2.757, 6.856], [-3.04, -8.58, 6.883], [-6.056, -8.577, 6.884], [-3.035, -5.97, 6.947], [-6.056, -5.974, 6.943], [-3.039, -0.153, 6.94], [-6.099, -0.173, 6.987], [-7.585, -7.177, 7.044], [-4.56, -1.345, 7.042], [-1.543, -1.362, 7.042], [-4.545, -7.188, 7.06], [-6.043, -4.358, 7.777], [-3.04, -4.358, 7.797], [-3.06, -10.171, 7.861], [-6.02, -10.173, 7.857], [-7.576, -10.233, 8.813], [-1.494, -4.271, 8.786], [-4.552, -4.282, 8.854], [-4.541, -10.204, 8.945], [-7.584, -7.252, 8.962], [-4.539, -7.259, 9.01], [-4.572, -1.502, 9.003], [-1.612, -1.452, 9.013], [-6.084, -7.306, 10.027], [-6.13, -1.368, 9.974], [-3.005, -7.273, 10.06], [-3.098, -1.488, 10.117], [-7.592, -10.174, 10.695], [-1.518, -4.376, 10.648], [-6.099, -8.975, 10.788], [-4.487, -4.411, 10.76], [-2.971, -5.6, 10.83], [-2.921, -8.9, 10.887], [-6.058, -5.597, 10.884], [-4.453, -10.087, 11.004], [-9.072, -11.462, 10.988], [-6.206, -2.945, 11.024], [-3.015, -3.107, 11.042], [-3.245, -0.001, 11.258], [-7.336, -7.131, 12.554], [-4.364, -7.317, 12.656], [-4.75, -4.29, 12.705], [-5.83, -6.086, 13.246], [-6.135, -2.676, 13.194], [-1.206, -4.367, 13.389], [-2.778, 0.009, 13.412], [-5.022, -9.062, 13.348], [-1.826, -1.765, 13.134], [-4.403, -1.681, 13.433], [-3.124, -3.406, 13.655], [-2.635, -7.382, 13.882], [-3.121, -10.134, 14.196], [-7.411, -10.96, 14.472], [-3.197, -5.482, 14.497], [-4.745, -1.121, 15.59], [-1.338, -4.806, 15.657], [-6.536, -7.161, 15.777], [-4.496, -8.79, 15.986], [-7.435, -9.628, 16.093], [-1.634, -1.791, 16.293], [-4.371, -5.666, 16.263], [-3.626, -3.243, 16.229], [-3.688, -11.121, 16.333], [-5.561, -11.029, 18.047], [-5.567, -3.24, 17.922], [-2.398, -7.207, 17.76], [-3.376, -9.524, 18.31], [-3.406, -1.77, 18.296], [-6.328, -5.663, 18.098], [-5.515, -0.268, 18.552], [-2.422, -4.179, 18.467], [-5.53, -8.046, 18.632], [-7.59, -9.551, 20.205], [-1.426, -1.792, 20.195], [-4.468, -5.611, 20.047], [-3.621, -8.037, 20.408], [-3.571, -0.289, 20.486], [-6.532, -4.179, 20.36], [-4.52, -10.403, 20.84], [-4.445, -2.612, 20.775], [-7.576, -6.546, 20.582]]}}, {"contact_face": "(101)", "contact_strains_percent": [-4.7, -6.1], "area_angstrom2": 70.6, "formula": "Ga71Hf35Ni18O113", "electron_barrier_eV": 0.04, "hole_barrier_eV": 4.14, "interface_energy_J_per_m2": -3.37, "rough_electron_barriers_at_the_semiconductors_upper_and_lower_faces_from_the_field_in_its_middle_eV": [-0.09, 0.18], "k_mesh": [4, 2, 1], "largest_force_eV_per_angstrom": 0.113, "relaxation_settled": true, "thickest_mixed_layer_angstrom": 3.7, "contact_atoms": 53, "contact_atoms_over_3.6_angstrom_from_the_semiconductors": 16, "structure_from_the_learned_potential": {"lattice_angstrom": [[-6.077, 0.0, 0.0], [-3.038, -11.616, 0.0], [-1.703, 3.678, 41.64]], "species": ["Hf", "Hf", "Hf", "Ni", "Ni", "Ni", "Ni", "Hf", "Hf", "Ga", "O", "Hf", "Ni", "Ni", "Hf", "O", "Hf", "Hf", "O", "Hf", "O", "Ga", "Hf", "O", "Ga", "O", "O", "O", "O", "Hf", "O", "O", "O", "O", "O", "Ga", "O", "O", "Ga", "Ga", "O", "Ga", "Ga", "Ga", "Ga", "Ga", "O", "O", "O", "O", "O", "O", "O", "O", "Ga", "Ga", "Ga", "Ga", "Ga", "Ga", "O", "O", "Ga", "O", "Ga", "O", "O", "O", "O", "O", "O", "O", "O", "O", "O", "O", "O", "O", "Ga", "Ga", "Ga", "Ga", "Ga", "Ga", "Ga", "Ga", "O", "O", "O", "O", "O", "O", "O", "O", "Ga", "Ga", "Ga", "Ga", "Ga", "Ga", "Ga", "Ga", "O", "O", "O", "O", "O", "O", "O", "O", "O", "O", "O", "O", "O", "O", "O", "O", "Ga", "Ga", "Ga", "Ga", "Ga", "Ga", "Ga", "Ga", "O", "O", "O", "O", "O", "O", "O", "O", "Ga", "Ga", "Ga", "Ga", "Ga", "Ga", "Ga", "Ga", "O", "O", "O", "O", "O", "O", "O", "O", "O", "O", "O", "O", "O", "O", "O", "O", "Ga", "Ga", "Ga", "Ga", "Ga", "Ga", "Ga", "Ga", "O", "O", "O", "O", "O", "O", "O", "O", "Ga", "Ga", "Ga", "Ga", "Ga", "Ga", "O", "O", "O", "Ga", "Ga", "O", "O", "O", "O", "O", "O", "O", "O", "Hf", "O", "Hf", "O", "Hf", "O", "Ga", "Hf", "Hf", "Ga", "Ga", "Ga", "Ni", "O", "O", "Ni", "Ni", "Hf", "Hf", "Hf", "Hf", "Ni", "Hf", "Ni", "Ni", "Hf", "Hf", "Hf", "Hf", "Ni", "Ni", "Ni", "Hf", "Hf", "Hf", "Hf", "Hf", "Hf", "Ni", "Ni", "Ni", "Hf", "Hf", "Hf"], "cartesian_positions_angstrom": [[-7.716, -11.063, -17.91], [-1.466, -3.385, -17.622], [-4.634, -7.412, -17.727], [-4.401, -10.204, -17.752], [-0.532, -1.025, -17.553], [-6.651, -8.862, -17.661], [-3.688, -4.9, -17.339], [-7.7, -6.514, -17.202], [-4.424, -2.434, -16.804], [-2.706, -8.98, -16.386], [-3.826, -0.454, -16.302], [-1.895, -0.048, -15.687], [-0.748, -2.396, -15.336], [-3.791, -6.796, -15.472], [-5.61, -4.98, -15.329], [-1.467, -5.972, -15.199], [-7.9, -11.235, -14.723], [-2.667, -4.248, -14.59], [-6.137, -10.359, -14.407], [-4.544, -8.994, -14.165], [-3.657, -10.825, -14.083], [-4.748, -2.378, -13.994], [-7.612, -7.094, -13.421], [-6.152, -5.465, -13.3], [-1.582, -1.709, -13.25], [-3.075, -2.952, -12.919], [-2.688, -5.537, -12.879], [-5.857, -8.068, -12.913], [-3.178, -8.238, -12.78], [-4.519, -6.269, -12.601], [-1.436, -1.5, -11.289], [-7.524, -7.307, -11.103], [-4.601, -4.446, -11.06], [-4.586, -9.936, -11.094], [-7.587, -10.004, -11.093], [-3.127, -3.06, -10.953], [-4.601, -1.724, -11.007], [-1.472, -4.094, -10.936], [-3.024, -8.791, -10.872], [-6.097, -8.738, -10.847], [-4.563, -7.266, -10.79], [-6.077, -2.917, -10.74], [-4.561, -11.561, -10.169], [-7.6, -11.648, -10.131], [-1.49, -5.742, -10.078], [-4.547, -5.757, -9.674], [-6.065, -11.609, -9.132], [-3.057, -11.587, -9.124], [-3.063, -2.932, -8.991], [-3.017, -8.701, -8.965], [-2.923, -5.738, -8.938], [-6.09, -8.706, -8.942], [-6.158, -5.724, -8.911], [-6.08, -2.91, -8.875], [-4.549, -8.698, -7.905], [-1.564, -2.902, -7.876], [-7.596, -8.686, -7.863], [-4.538, -2.87, -7.846], [-3.037, -0.043, -7.087], [-6.088, -0.058, -7.088], [-4.547, -7.059, -7.094], [-1.536, -1.263, -7.068], [-3.005, -5.877, -6.99], [-4.554, -1.239, -7.059], [-6.097, -5.88, -6.986], [-7.592, -7.113, -6.937], [-4.556, -10.278, -6.95], [-7.598, -10.283, -6.94], [-4.544, -4.47, -6.913], [-1.528, -4.459, -6.867], [-3.044, -11.468, -5.098], [-6.074, -11.464, -5.094], [-6.064, -5.657, -5.062], [-3.047, -5.658, -5.058], [-3.038, -8.846, -4.931], [-6.076, -8.846, -4.931], [-6.076, -3.038, -4.931], [-3.038, -3.038, -4.931], [-7.596, -10.055, -4.864], [-4.557, -10.055, -4.864], [-4.557, -4.247, -4.864], [-1.519, -4.247, -4.864], [-6.076, -1.428, -4.054], [-3.038, -1.428, -4.054], [-6.076, -7.236, -4.054], [-3.038, -7.236, -4.054], [-4.557, -1.385, -3.02], [-1.519, -1.385, -3.02], [-4.557, -7.193, -3.02], [-7.596, -7.193, -3.02], [-7.596, -10.19, -2.931], [-4.557, -10.19, -2.931], [-4.557, -4.382, -2.931], [-1.519, -4.382, -2.931], [-6.076, -10.147, -1.897], [-3.038, -10.147, -1.897], [-3.038, -4.339, -1.897], [-6.076, -4.339, -1.897], [-4.557, -1.52, -1.087], [-1.519, -1.52, -1.087], [-4.557, -7.328, -1.087], [-7.596, -7.328, -1.087], [-3.038, -2.729, -1.02], [-6.076, -2.729, -1.02], [-3.038, -8.537, -1.02], [-6.076, -8.537, -1.02], [-3.038, -0.118, -0.913], [-6.076, -0.118, -0.913], [-3.038, -5.926, -0.913], [-6.076, -5.926, -0.913], [-4.557, -1.303, 0.913], [-1.519, -1.303, 0.913], [-4.557, -7.111, 0.913], [-7.596, -7.111, 0.913], [-7.596, -10.308, 1.02], [-4.557, -10.308, 1.02], [-4.557, -4.5, 1.02], [-1.519, -4.5, 1.02], [-6.076, -11.517, 1.087], [-3.038, -11.517, 1.087], [-3.038, -5.709, 1.087], [-6.076, -5.709, 1.087], [-4.557, -2.89, 1.897], [-1.519, -2.89, 1.897], [-4.557, -8.698, 1.897], [-7.596, -8.698, 1.897], [-3.038, -2.847, 2.931], [-6.076, -2.847, 2.931], [-3.038, -8.655, 2.931], [-6.076, -8.655, 2.931], [-3.038, -0.036, 3.02], [-6.076, -0.036, 3.02], [-3.038, -5.844, 3.02], [-6.076, -5.844, 3.02], [-4.557, -11.61, 4.054], [-7.596, -11.61, 4.054], [-1.519, -5.802, 4.054], [-4.557, -5.802, 4.054], [-3.038, -2.982, 4.864], [-6.076, -2.982, 4.864], [-3.038, -8.79, 4.864], [-6.076, -8.79, 4.864], [-1.519, -4.192, 4.931], [-4.557, -4.192, 4.931], [-7.596, -10.0, 4.931], [-4.557, -10.0, 4.931], [-1.519, -1.573, 5.069], [-4.552, -1.573, 5.078], [-7.597, -7.387, 5.072], [-4.56, -7.381, 5.074], [-6.09, -2.762, 6.904], [-3.02, -2.752, 6.914], [-3.043, -8.57, 6.913], [-6.071, -8.576, 6.912], [-3.036, -5.983, 7.017], [-6.101, -5.967, 7.007], [-6.071, -0.159, 6.997], [-3.02, -0.164, 7.04], [-4.575, -7.162, 7.035], [-7.599, -7.185, 7.041], [-4.554, -1.363, 7.041], [-1.504, -1.367, 7.041], [-3.008, -4.355, 7.825], [-6.127, -4.352, 7.849], [-3.036, -10.165, 7.832], [-6.038, -10.157, 7.865], [-4.557, -4.343, 8.821], [-1.543, -4.327, 8.966], [-4.525, -10.165, 8.96], [-4.596, -7.303, 9.007], [-7.585, -10.143, 8.885], [-7.6, -7.258, 9.038], [-4.572, -1.477, 9.014], [-1.477, -1.437, 9.054], [-3.069, -7.266, 9.978], [-3.032, -1.553, 9.967], [-6.087, -7.203, 10.082], [-6.049, -1.375, 10.11], [-4.626, -4.252, 10.665], [-4.468, -10.025, 10.858], [-6.066, -5.557, 10.936], [-3.068, -3.131, 10.978], [-6.069, -8.868, 10.994], [-1.435, -4.21, 10.938], [-7.6, -10.038, 10.749], [-6.026, -2.994, 11.022], [-6.168, -11.553, 11.02], [-2.987, -8.788, 11.039], [-3.277, -5.774, 11.12], [-9.009, -11.41, 11.119], [-4.549, -10.301, 12.825], [-1.492, -1.418, 13.067], [-1.607, -4.744, 12.906], [-3.05, -0.299, 13.024], [-5.072, -6.934, 13.31], [-3.333, -5.779, 13.156], [-4.593, -1.412, 13.622], [-0.151, -0.175, 13.811], [-4.588, -4.412, 13.703], [-7.435, -9.789, 14.34], [-4.962, -8.775, 14.071], [-6.274, -5.322, 14.208], [-4.296, -1.871, 15.525], [-2.225, -7.565, 15.091], [-5.155, -11.224, 15.748], [-3.252, -9.566, 15.774], [-7.239, -4.251, 15.742], [-5.764, -6.448, 15.882], [-6.068, -0.438, 16.617], [-3.146, -4.15, 16.62], [-1.098, -2.657, 17.094], [-7.331, -10.507, 17.377], [-4.175, -6.778, 17.066], [-7.191, -5.801, 17.316], [-8.209, -8.165, 17.671], [-4.214, -1.946, 18.144], [-2.204, -0.468, 17.977], [-5.132, -4.264, 17.781], [-4.263, -9.768, 18.054], [-3.075, -4.463, 19.353], [-6.252, -0.484, 19.687], [-6.318, -8.14, 19.464], [-5.323, -5.879, 19.587], [-2.242, -2.054, 19.903], [-8.302, -9.755, 19.869], [-6.254, -3.543, 20.013], [-6.235, -11.23, 20.273], [-3.254, -7.434, 20.027], [-7.303, -5.929, 21.674], [-4.313, -2.052, 21.695], [-4.13, -9.804, 21.835], [-5.173, -7.441, 21.783], [-2.156, -3.571, 21.925], [-5.177, 0.317, 22.256], [-4.274, -5.046, 22.118], [-1.252, -1.251, 22.434], [-7.188, -8.932, 22.285]]}, "structure_relaxed_in_r2scan": {"lattice_angstrom": [[-6.077, 0.0, 0.0], [-3.038, -11.616, 0.0], [-1.662, 3.812, 41.48]], "species": ["Hf", "Hf", "Hf", "Ni", "Ni", "Ni", "Ni", "Hf", "Hf", "Ga", "O", "Hf", "Ni", "Ni", "Hf", "O", "Hf", "Hf", "O", "Hf", "O", "Ga", "Hf", "O", "Ga", "O", "O", "O", "O", "Hf", "O", "O", "O", "O", "O", "Ga", "O", "O", "Ga", "Ga", "O", "Ga", "Ga", "Ga", "Ga", "Ga", "O", "O", "O", "O", "O", "O", "O", "O", "Ga", "Ga", "Ga", "Ga", "Ga", "Ga", "O", "O", "Ga", "O", "Ga", "O", "O", "O", "O", "O", "O", "O", "O", "O", "O", "O", "O", "O", "Ga", "Ga", "Ga", "Ga", "Ga", "Ga", "Ga", "Ga", "O", "O", "O", "O", "O", "O", "O", "O", "Ga", "Ga", "Ga", "Ga", "Ga", "Ga", "Ga", "Ga", "O", "O", "O", "O", "O", "O", "O", "O", "O", "O", "O", "O", "O", "O", "O", "O", "Ga", "Ga", "Ga", "Ga", "Ga", "Ga", "Ga", "Ga", "O", "O", "O", "O", "O", "O", "O", "O", "Ga", "Ga", "Ga", "Ga", "Ga", "Ga", "Ga", "Ga", "O", "O", "O", "O", "O", "O", "O", "O", "O", "O", "O", "O", "O", "O", "O", "O", "Ga", "Ga", "Ga", "Ga", "Ga", "Ga", "Ga", "Ga", "O", "O", "O", "O", "O", "O", "O", "O", "Ga", "Ga", "Ga", "Ga", "Ga", "Ga", "O", "O", "O", "Ga", "Ga", "O", "O", "O", "O", "O", "O", "O", "O", "Hf", "O", "Hf", "O", "Hf", "O", "Ga", "Hf", "Hf", "Ga", "Ga", "Ga", "Ni", "O", "O", "Ni", "Ni", "Hf", "Hf", "Hf", "Hf", "Ni", "Hf", "Ni", "Ni", "Hf", "Hf", "Hf", "Hf", "Ni", "Ni", "Ni", "Hf", "Hf", "Hf", "Hf", "Hf", "Hf", "Ni", "Ni", "Ni", "Hf", "Hf", "Hf"], "cartesian_positions_angstrom": [[-7.777, -11.128, -17.812], [-1.621, -3.475, -17.612], [-4.594, -7.492, -17.713], [-4.389, -10.23, -17.606], [-0.671, -1.035, -17.541], [-6.659, -8.897, -17.541], [-3.835, -4.928, -17.235], [-7.717, -6.599, -17.157], [-4.614, -2.461, -16.706], [-2.707, -8.997, -16.281], [-3.911, -0.527, -16.19], [-1.973, -0.081, -15.606], [-0.916, -2.409, -15.46], [-3.82, -6.782, -15.378], [-5.708, -5.042, -15.253], [-1.619, -5.932, -15.167], [-7.996, -11.336, -14.606], [-2.79, -4.245, -14.438], [-6.23, -10.502, -14.271], [-4.639, -9.038, -14.138], [-3.745, -10.859, -13.994], [-5.1, -2.548, -13.819], [-7.704, -7.134, -13.423], [-6.262, -5.564, -13.251], [-1.36, -1.892, -13.184], [-2.924, -2.959, -12.84], [-2.747, -5.588, -12.801], [-5.952, -8.14, -12.856], [-3.253, -8.287, -12.739], [-4.587, -6.3, -12.583], [-1.51, -1.471, -11.167], [-7.586, -7.336, -11.026], [-4.559, -4.444, -11.033], [-4.607, -9.926, -10.98], [-7.612, -9.999, -11.004], [-3.016, -2.949, -10.912], [-4.5, -1.672, -10.895], [-1.458, -4.105, -10.834], [-3.05, -8.777, -10.831], [-6.124, -8.732, -10.818], [-4.613, -7.281, -10.744], [-5.982, -2.951, -10.971], [-4.564, -11.561, -10.093], [-7.585, -11.636, -10.061], [-1.52, -5.744, -10.039], [-4.572, -5.724, -9.685], [-6.062, -11.562, -9.02], [-3.047, -11.563, -9.042], [-3.018, -2.936, -8.926], [-3.038, -8.685, -8.896], [-2.964, -5.773, -8.889], [-6.11, -8.691, -8.879], [-6.166, -5.769, -8.869], [-6.028, -2.916, -8.932], [-4.571, -8.688, -7.869], [-1.481, -2.91, -7.916], [-7.614, -8.681, -7.826], [-4.528, -2.865, -7.879], [-3.018, -0.07, -7.072], [-6.074, -0.069, -7.079], [-4.559, -7.077, -6.976], [-1.503, -1.288, -7.02], [-3.019, -5.877, -6.978], [-4.543, -1.258, -6.998], [-6.102, -5.886, -6.971], [-7.605, -7.114, -6.867], [-4.556, -10.275, -6.887], [-7.602, -10.284, -6.879], [-4.55, -4.466, -6.876], [-1.513, -4.463, -6.842], [-3.039, -11.459, -5.048], [-6.067, -11.459, -5.049], [-6.066, -5.644, -5.014], [-3.043, -5.642, -5.014], [-3.038, -8.846, -4.931], [-6.076, -8.846, -4.931], [-6.076, -3.038, -4.931], [-3.038, -3.038, -4.931], [-7.596, -10.055, -4.864], [-4.557, -10.055, -4.864], [-4.557, -4.247, -4.864], [-1.519, -4.247, -4.864], [-6.076, -1.428, -4.054], [-3.038, -1.428, -4.054], [-6.076, -7.236, -4.054], [-3.038, -7.236, -4.054], [-4.557, -1.385, -3.02], [-1.519, -1.385, -3.02], [-4.557, -7.193, -3.02], [-7.596, -7.193, -3.02], [-7.596, -10.19, -2.931], [-4.557, -10.19, -2.931], [-4.557, -4.382, -2.931], [-1.519, -4.382, -2.931], [-6.076, -10.147, -1.897], [-3.038, -10.147, -1.897], [-3.038, -4.339, -1.897], [-6.076, -4.339, -1.897], [-4.557, -1.52, -1.087], [-1.519, -1.52, -1.087], [-4.557, -7.328, -1.087], [-7.596, -7.328, -1.087], [-3.038, -2.729, -1.02], [-6.076, -2.729, -1.02], [-3.038, -8.537, -1.02], [-6.076, -8.537, -1.02], [-3.038, -0.118, -0.913], [-6.076, -0.118, -0.913], [-3.038, -5.926, -0.913], [-6.076, -5.926, -0.913], [-4.557, -1.303, 0.913], [-1.519, -1.303, 0.913], [-4.557, -7.111, 0.913], [-7.596, -7.111, 0.913], [-7.596, -10.308, 1.02], [-4.557, -10.308, 1.02], [-4.557, -4.5, 1.02], [-1.519, -4.5, 1.02], [-6.076, -11.517, 1.087], [-3.038, -11.517, 1.087], [-3.038, -5.709, 1.087], [-6.076, -5.709, 1.087], [-4.557, -2.89, 1.897], [-1.519, -2.89, 1.897], [-4.557, -8.698, 1.897], [-7.596, -8.698, 1.897], [-3.038, -2.847, 2.931], [-6.076, -2.847, 2.931], [-3.038, -8.655, 2.931], [-6.076, -8.655, 2.931], [-3.038, -0.036, 3.02], [-6.076, -0.036, 3.02], [-3.038, -5.844, 3.02], [-6.076, -5.844, 3.02], [-4.557, -11.61, 4.054], [-7.596, -11.61, 4.054], [-1.519, -5.802, 4.054], [-4.557, -5.802, 4.054], [-3.038, -2.982, 4.864], [-6.076, -2.982, 4.864], [-3.038, -8.79, 4.864], [-6.076, -8.79, 4.864], [-1.519, -4.192, 4.931], [-4.557, -4.192, 4.931], [-7.596, -10.0, 4.931], [-4.557, -10.0, 4.931], [-1.517, -1.578, 5.039], [-4.554, -1.58, 5.045], [-7.597, -7.397, 5.033], [-4.561, -7.392, 5.039], [-6.088, -2.761, 6.867], [-3.023, -2.751, 6.868], [-3.037, -8.576, 6.881], [-6.081, -8.577, 6.882], [-3.037, -5.973, 6.934], [-6.1, -5.964, 6.94], [-6.064, -0.15, 6.968], [-3.028, -0.151, 6.994], [-4.573, -7.161, 7.026], [-7.602, -7.182, 7.035], [-4.552, -1.359, 7.042], [-1.505, -1.353, 7.041], [-3.004, -4.362, 7.8], [-6.124, -4.361, 7.831], [-3.019, -10.166, 7.859], [-6.065, -10.158, 7.883], [-4.551, -4.352, 8.772], [-1.541, -4.336, 8.912], [-4.534, -10.16, 8.91], [-4.592, -7.283, 8.953], [-7.588, -10.132, 8.912], [-7.615, -7.247, 8.99], [-4.563, -1.488, 8.978], [-1.483, -1.462, 8.998], [-3.077, -7.287, 9.968], [-3.026, -1.55, 9.963], [-6.092, -7.233, 10.04], [-6.056, -1.405, 10.075], [-4.608, -4.298, 10.634], [-4.491, -10.083, 10.837], [-6.064, -5.579, 10.853], [-3.059, -3.161, 10.907], [-6.058, -8.869, 10.929], [-1.429, -4.237, 10.947], [-7.605, -10.061, 10.866], [-6.011, -3.035, 10.941], [-6.115, -11.553, 10.963], [-3.023, -8.81, 10.986], [-3.267, -5.782, 11.088], [-9.043, -11.431, 11.019], [-4.581, -10.317, 12.773], [-1.472, -1.434, 12.895], [-1.586, -4.766, 12.844], [-3.049, -0.335, 13.031], [-5.037, -6.943, 13.285], [-3.333, -5.793, 13.169], [-4.608, -1.435, 13.576], [-0.171, -0.214, 13.749], [-4.579, -4.4, 13.649], [-7.548, -9.735, 14.16], [-5.027, -8.804, 14.018], [-6.268, -5.29, 14.199], [-4.333, -1.982, 15.459], [-2.164, -7.559, 15.079], [-5.151, -11.227, 15.645], [-3.314, -9.499, 15.691], [-7.199, -4.205, 15.695], [-5.76, -6.395, 15.856], [-6.052, -0.419, 16.5], [-3.079, -4.118, 16.482], [-1.048, -2.626, 17.081], [-7.35, -10.42, 17.232], [-4.119, -6.717, 16.991], [-7.126, -5.767, 17.334], [-8.231, -8.127, 17.624], [-4.234, -1.841, 18.094], [-2.216, -0.439, 17.859], [-5.034, -4.203, 17.651], [-4.316, -9.722, 18.005], [-3.0, -4.398, 19.231], [-6.33, -0.498, 19.608], [-6.377, -8.079, 19.425], [-5.27, -5.838, 19.476], [-2.271, -2.029, 19.835], [-8.424, -9.716, 19.773], [-6.184, -3.549, 19.97], [-6.335, -11.156, 20.147], [-3.269, -7.352, 20.011], [-7.246, -5.879, 21.624], [-4.306, -1.962, 21.618], [-4.215, -9.771, 21.705], [-5.17, -7.34, 21.739], [-2.066, -3.494, 21.832], [-5.224, 0.419, 22.126], [-4.166, -4.934, 22.035], [-1.286, -1.163, 22.414], [-7.245, -8.867, 22.192]]}}], "notes_on_the_results": {"notes": ["in cells 1 and 2 one or more of the contact's atoms have at least four O neighbours, as in their oxide, which the mixed layer's thickness can miss; the barrier is that of this reacted interface", "in cells 1 and 2 the two interfaces together hold much more O than the semiconductor's formula gives, as the search could add and remove atoms; a real contact with less O to draw on could have another barrier", "at electron barriers under 0.31 eV the Fermi level is inside r²SCAN's own conduction band, whose electrons may hold the barrier up", "in all of its cells the two crystals have mixed, so the interface isn't abrupt: the barrier there is that of the mixed layer found, and not of the contact's own crystal and face, and the interface energy includes the heat of that reaction, as far as this thin cell and short search let it go", "the search could add or remove atoms at the chemical potentials given, as if from a reservoir, and the interface energy includes what that gained; had the two crystals been their only source, with pure elements left over, the same cells would give −2.07 J/m², or less if those elements reacted in turn", "the valence edge is the highest level on the k-mesh, without spin–orbit coupling, so the gap and the hole barrier may be a little over this method's converged values"]}, "run_times": ["structure search with the learned potential PET-MAD, 2 runs (234 to 237 atoms): 1,110 to 1,121 s each on 16 vCPUs (AMD EPYC).", "r²SCAN relaxation, 2 runs (234 to 237 atoms): 1,134 to 1,546 s each on 16 vCPUs (AMD EPYC, Intel Xeon).", "r²SCAN single point (234 atoms): 1,613 s on 16 vCPUs (AMD EPYC).", "r²SCAN single point (237 atoms): 343 s on 16 vCPUs (Intel Xeon)."]}